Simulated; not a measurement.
{"formula": "C4H14Li2O12P4", "space_group": "C2/c", "property": "lattice thermal conductivity", "of": {"temperature_K": 300}, "method": {"name": "harmonic phonons by finite displacements in r²SCAN+rVV10", "program": "Our DFT code for the forces and phonopy 4.13 for the interpolation, with our own scripts for the force constants and sums", "known_error": "In our tests of r²SCAN, 11 of 136 crystals with a measured structure had an imaginary mode, and in 7 crystals whose lowest mode was at 20i to 73i cm⁻¹, VASP's lay within 9 cm⁻¹ of it."}, "notes": ["Wavevectors q are in the reciprocal axes of the conventional cell.", "The remaining notes are on the crystal's structure and ground state.", "Another structure of this formula may hold other molecules, as an isomer does, and then isn't a form of the same compound.", "The gap in r²SCAN+rVV10 is typically 20 to 30% too narrow, by our tests."], "caution": "The crystal's structure or ground state is in some doubt; see the notes after the results.", "values": {"conductivity_W_per_m_K": null}, "structure": {"cell": {"a": 16.465, "b": 8.95, "c": 4.763, "beta": 107.18}, "sites": [["Li", "4e", 0, 0.0046, 0.25], ["H", "4e", 0, 0.6451, 0.25], ["H", "8f", 0.1134, 0.3475, 0.4699], ["H", "8f", 0.2017, 0.132, 0.7775], ["H", "8f", 0.246, 0.1013, 0.1584], ["C", "8f", 0.2186, 0.1862, 0.9927], ["P", "8f", 0.1207, 0.2448, 0.0499], ["O", "8f", 0.0664, 0.113, 0.0712], ["O", "8f", 0.076, 0.3512, 0.7956], ["O", "8f", 0.1517, 0.3341, 0.3478]], "relaxed_in": "r²SCAN+rVV10", "starting_structure": "a measured one from the Crystallography Open Database"}, "ground_state": {"method": "r²SCAN+rVV10", "program": "our DFT code", "energy_above_hull_meV_per_atom": 44, "magnetic_order": "none"}, "notes_on_the_results": {"notes": ["No conductivity was calculated, since the Boltzmann equation needs every phonon to be real.", "There are imaginary modes at 6 of the 6 wavevectors that were calculated. The lowest calculated mode is 567i cm⁻¹ at q = (1/2, 1/2, 1/2). It has 71% of its kinetic energy on H and 18% on P. H moves furthest. So the crystal would distort at 0 K, unless zero-point motion prevents it. Heat can make such a structure stable, which harmonic phonons can't show.", "The remaining notes are on the crystal's structure and ground state.", "The crystal's relaxation moved far from the starting structure.", "Its cell's c ends 12% shorter than in the measured structure from which it began, which is beyond the usual error.", "Another structure of this formula, in space group C2/c too but with its atoms arranged differently, lies 16 meV per atom below the crystal."]}, "run_times": {"this_property": ["Our DFT code, r²SCAN+rVV10 single point, 252 runs: from 8 s (36 atoms, 64 k-points) to 35 s (72 atoms, 32 k-points) on 16 vCPUs, summing to 97 min.", "Our DFT code, r²SCAN DFPT permittivity and Born charges with their ground state (36 atoms, 40 k-points, further k-points of its own for the field's response): 17 s on 16 vCPUs (AMD EPYC).", "phonopy, phonon spectrum and thermal properties from given force constants (36 atoms): 20 s on 4 vCPUs (AMD EPYC).", "phonopy, phonon density of states from given force constants (36 atoms): 8 s on 4 vCPUs (AMD EPYC).", "Together these used 26 vCPU-hours."]}}